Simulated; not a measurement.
{"formula": "MgCd7Te8", "space_group": "F-43m", "property": "vacancy", "of": {"defect": "Cd vacancy", "site": ["Cd", "4b", 0.5, 0.5, 0.5], "charge": 0}, "method": {"name": "r²SCAN+rVV10 supercell, relaxed in a fixed cell", "program": "dft", "known_error": "In 25 pure metals the vacancy's energy was 0.3 eV from the measured one on average and up to 1.1 eV off, and five vacancies other than O's in compounds with a gap were 0.2 to 1.1 eV too low; no alloy or metallic compound was checked, and of magnetic compounds only two oxides, whose O vacancies were 0.3 and 0.9 eV too high."}, "notes": ["It is in a supercell of 64 atoms that repeats every 13.0 Å.", "In the compound the chemical potential of Cd is at most its element's, and wherever it is lower, the vacancy costs less by as much.", "A hybrid might put the form with bonded anions lowest, since a functional without exact exchange favours holes that are spread out. HSE with 34.5% exact exchange and spin–orbit coupling puts the Te–Te pair of CdTe's Cd vacancy 0.52 eV under the tetrahedral form (Kavanagh et al., arXiv:2103.00984).", "This functional tends to spread holes that may really be localised, with a distortion and a deep level, and no starting structure was made to localise a single one.", "Only the neutral defect was calculated, though in a crystal with a gap a charged one may cost less.", "An element's sites are numbered in the order in which the structure lists them.", "The values leave out spin–orbit coupling.", "The remaining notes are on the crystal's structure and ground state.", "The gap in r²SCAN+rVV10 is typically 20 to 30% too narrow, by our tests.", "With spin–orbit coupling a gap in r²SCAN+rVV10 is usually too narrow, so it needn't be nearer the real one than the gap without."], "caution": "The crystal's structure or ground state is in some doubt; see the notes after the results.", "values": {"formation_energy_with_its_atom_put_in_its_element_eV": 2.86, "the_same_with_no_atom_moved_eV": 3.24, "element_as": "hcp Cd (space group P6_3/mmc)", "change_of_net_moment_muB": 0.0}, "structure": {"cell": {"a": 13.013}, "sites": [["Mg", "4a", 0, 0, 0], ["Cd", "4b", 0.5, 0.5, 0.5], ["Cd", "24g", 0.0007, 0.25, 0.25], ["Te", "16e", 0.1236, 0.1236, 0.1236], ["Te", "16e", 0.625, 0.625, 0.625]], "relaxed_in": "r²SCAN+rVV10", "starting_structure": "an ordered model of a disordered alloy, made by putting other elements into a structure from the Materials Project or the Crystallography Open Database and relaxing it with the learned potential PET-OMat"}, "ground_state": {"method": "r²SCAN+rVV10", "program": "dft", "energy_above_hull_meV_per_atom": 1, "magnetic_order": "none"}, "notes_on_the_results": {"notes": ["Of the sites that DFT relaxed, the cheapest is Cd1.", "Relaxing moves the nearest atoms: 4 Te by 0.31 Å inwards.", "The crystal's gap in r²SCAN+rVV10 is 1.37 eV, and the vacancy leaves 2.0 holes in the valence band or near it. Electrons or holes crowd the band of so small a cell, and an estimate of that, 0.04 eV, has been taken off the energy.", "A learned potential (PET-OMat) gave DFT its first guesses, and found no other low minimum by pushing the atoms around this vacancy. From the undistorted crystal, DFT reached the same energy. Four further starting structures for DFT had a new bond between two of the vacancy's anions. Those gave no clearly lower form. Also relaxed: Cd2 from its first guess, 0.06 eV higher (its largest move is Te's 0.31 Å); Cd1 from a starting structure with bonded anions, 0.16 eV higher (its largest move is Te's 0.89 Å and its shortest new contact is Te–Te at 2.82 Å); Cd2 from a starting structure with bonded anions, 0.22 eV higher (its largest move is Te's 0.89 Å and its shortest new contact is Te–Te at 2.82 Å); Cd2 from a starting structure with bonded anions, 0.25 eV higher; Cd2 from a starting structure with bonded anions, 0.45 eV higher.", "The remaining notes are on the crystal's structure and ground state.", "The ground state's band edges weren't searched for again with spin–orbit coupling, so its gap with that may be too wide."]}, "run_times": {"this_property": ["The learned potential PET-OMat, relaxations of a supercell with a vacancy (63 atoms, 2 defect positions): 31 s on 16 vCPUs (AMD EPYC).", "r²SCAN+rVV10 relaxation in a fixed cell, 9 runs (4 k-points): from 26 s (63 atoms, 4 steps) to 73 s (63 atoms, 7 steps) on 16 vCPUs (AMD EPYC), summing to 7.3 min.", "r²SCAN+rVV10 single point, 19 runs (63 atoms): from 29 s (4 k-points) to 2.0 min (4 k-points, spin-polarised) on 16 vCPUs, summing to 20 min.", "r²SCAN+rVV10 single point, 2 runs: 18 s (16 atoms, 32 k-points) and 72 s (63 atoms, 4 k-points) on 4 vCPUs (AMD EPYC).", "Together these used 7.4 vCPU-hours.", "Its runs, timed or not, include those on the perfect crystal, but not any shared ones behind its element's energy."]}}